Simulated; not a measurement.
{"material": "amorphous SiO₂/largely crystalline HfO₂ with an oxide layer of 50% Ba and 50% Ca", "family": "dipole layers between amorphous silica and largely crystalline hafnia", "design": {"dopant": "Ca", "codopant": "Ba", "share": 50}, "added_cations_1e14_per_cm2": {"Ba": 3.63, "Ca": 3.63}, "method": "Learned potentials made this structure. NEP89 quenched the two films, and PET-MAD relaxed them, and then, with every mass set to 25 u, melted the middle of the stack at 5000 K, held it at 3200 K for 4.5 ps, cooled it to 1400 K in 9 ps and then to 100 K, and relaxed it. r²SCAN at 500 eV (PAW, Γ point, dipole correction) then relaxed it for up to 12 steps, towards 0.12 eV/Å. Atoms tagged 0 stayed where the potentials put them, and those tagged 2 moved as one body. The undoped stacks' and crystalline oxides' values were calculated beforehand in the DFT code, with the same PAW files. A threshold shift is the vacuum step of a blank, which is the same stack with a layer of HfO₂, less this stack's.", "check_against_measurements": "This method missed its check: for six elements, differences between mean shifts were 0.32 V off, where 0.25 was allowed and predicting no change gives 0.44. That supports a large change's direction, and not its size. The other quantities are unchecked. No measured shift was compared for Ba. No measured shift was compared for Ca.", "limits": "There is no silicon channel, gate metal or fixed charge, and the layer was put at the interface by hand. The potentials have no explicit long-range electrostatics. PET-MAD's energies favour large dipoles more than r²SCAN's do, so it probably exaggerates differences between layers. The slab's free faces can set its gap. The melt's height is fixed by an assumed volume for each oxide, which the added thickness mostly repeats.", "note": "This is one small glass. Its step scatters from glass to glass by 0.6 to 1.2 V, depending on the layer, so only the mean of many is a prediction. A state's shares are as the DFT code divides it among the atoms, and another division would give other shares.", "zero_of_the_shifts": "The blank only adds HfO₂ to HfO₂, which should shift nothing, yet its vacuum step lies 0.26 ± 0.05 V from that of the stack with no layer, for an unknown cause. So the zero of these shifts is unsure by about that much, and those from the blank were mostly more negative than the measured ones.", "threshold_shift_of_all_cells_V": {"mean": -1.093, "standard_error": 0.077, "cells": 128, "mean_from_the_stack_with_no_layer": -0.828}, "r2SCAN": {"vacuum_step_hafnia_less_silica_eV": 0.353, "slab_gap_eV": 3.608, "highest_filled_state_shares": {"O": 0.95, "Si": 0.0, "Hf": 0.05, "Ba": 0.0, "Ca": 0.0}, "lowest_empty_state_shares": {"O": 0.57, "Si": 0.07, "Hf": 0.01, "Ba": 0.12, "Ca": 0.22}, "threshold_shift_V": -1.748, "largest_force_left_eV_per_angstrom": 0.844, "dopants": {"Ba": {"effective_coordination_number": 4.73, "oxygen_bond_angstrom": 2.654, "share_of_its_oxygens_on_Si": 0.42, "share_of_its_oxygens_on_Hf": 0.63}, "Ca": {"effective_coordination_number": 4.1, "oxygen_bond_angstrom": 2.311, "share_of_its_oxygens_on_Si": 0.47, "share_of_its_oxygens_on_Hf": 0.71}}, "Si_O_Si_bridges": 43, "oxygens_on_one_Si": 10, "O_O_bonds": 0}, "structure_from_the_learned_potentials": {"cell_angstrom": [10.5, 10.5, 29.0], "elements": "O O Si O Si O O O O O Si Si O O O O O O O Si O O Si O O O O O Si O O O O Si O Si O Si O O Si O O O Si O O O Si O Si Si Si Si Si O O O O O O O O O Si Si Si Si O Si O Si O O O Hf O O O O O O O Hf Hf O O O O O Hf Hf O O O O O O Hf Hf O O Hf O Hf O O Hf Hf O Hf Hf O O Hf O Hf O O Hf O O O O O O Hf O Hf O O Hf O O O Hf O Hf Hf O O Hf Hf O Ba O O O O Ca O O Ca Ca Ba O Ba Ba Ca O", "tags": "1110110010000111110001001100101010111010100110110100000000110000011111112122121211122221112122111121111112211221122212222121222211221112112221121111111111111111", "positions_angstrom": [[1.015, 5.712, 11.778], [2.917, 3.704, 11.724], [2.434, 0.422, 9.337], [2.556, 7.418, 8.617], [2.02, 2.342, 11.699], [7.234, 1.651, 10.569], [2.048, 0.667, 7.79], [3.734, 3.728, 5.856], [1.596, 9.594, 9.78], [0.396, 8.59, 7.572], [4.088, 7.032, 8.266], [5.14, 9.681, 6.737], [4.251, 5.845, 7.179], [2.061, 1.727, 10.196], [7.131, 1.101, 13.999], [0.526, 2.996, 11.847], [0.293, 7.338, 9.878], [0.171, 8.247, 12.389], [7.866, 5.01, 7.467], [4.957, 4.532, 6.541], [5.914, 10.472, 7.939], [8.376, 10.345, 9.07], [1.022, 4.642, 8.43], [4.654, 8.32, 7.477], [9.296, 4.318, 15.524], [6.32, 9.26, 10.229], [7.579, 8.41, 7.768], [7.849, 2.363, 8.207], [7.148, 3.192, 11.132], [9.134, 9.117, 5.695], [2.325, 3.49, 14.846], [1.551, 3.405, 7.518], [6.904, 4.174, 9.873], [1.189, 8.236, 8.92], [5.354, 0.392, 12.103], [10.449, 6.951, 11.452], [4.085, 8.673, 11.427], [7.139, 3.821, 8.287], [3.515, 6.141, 11.713], [9.204, 5.132, 5.324], [2.375, 5.14, 11.134], [6.347, 9.361, 5.662], [3.873, 10.435, 6.064], [2.221, 4.991, 9.509], [4.942, 9.967, 10.869], [7.524, 7.031, 5.581], [5.936, 6.998, 12.245], [10.288, 4.265, 9.445], [2.306, 0.413, 6.206], [3.996, 0.146, 9.749], [7.704, 5.474, 5.919], [7.001, 9.549, 8.762], [0.225, 5.644, 5.712], [2.143, 3.384, 5.976], [7.676, 8.526, 6.142], [5.615, 3.677, 7.757], [6.231, 4.824, 5.512], [2.024, 1.841, 5.473], [4.917, 6.819, 9.644], [9.776, 1.817, 9.944], [0.423, 7.21, 5.256], [0.58, 5.734, 7.306], [1.295, 9.807, 5.54], [1.266, 4.502, 5.147], [0.193, 8.676, 5.98], [4.726, 7.118, 11.249], [9.966, 3.264, 10.669], [8.332, 1.398, 9.4], [8.944, 6.461, 11.519], [5.83, 1.587, 13.2], [2.141, 1.198, 12.794], [9.116, 5.665, 16.38], [9.158, 6.841, 22.018], [3.946, 1.362, 16.449], [7.408, 9.594, 23.792], [5.661, 8.305, 23.412], [2.089, 0.051, 18.208], [2.162, 4.322, 21.828], [3.918, 8.154, 19.73], [3.912, 1.911, 23.85], [9.161, 7.846, 18.264], [6.164, 3.06, 12.384], [9.598, 2.784, 17.975], [9.164, 3.063, 23.416], [0.41, 0.478, 22.318], [5.666, 4.313, 21.831], [0.414, 1.912, 23.845], [3.841, 0.184, 20.21], [2.125, 5.347, 18.158], [5.637, 5.381, 18.162], [9.159, 8.306, 23.41], [9.128, 9.36, 19.698], [3.905, 9.596, 23.786], [7.409, 7.154, 23.839], [3.974, 6.745, 16.211], [9.593, 10.465, 17.993], [9.088, 5.306, 18.075], [7.451, 5.511, 20.15], [7.41, 5.722, 22.312], [2.658, 1.5, 14.951], [7.461, 0.153, 20.125], [2.56, 9.833, 14.796], [5.694, 9.355, 19.688], [0.389, 5.432, 20.105], [2.183, 9.208, 19.758], [3.907, 7.156, 23.838], [3.91, 4.351, 23.784], [2.212, 4.061, 19.716], [0.446, 1.445, 18.582], [0.406, 9.597, 23.783], [3.908, 5.725, 22.312], [7.341, 6.78, 18.411], [0.43, 2.91, 20.091], [7.414, 1.909, 23.853], [3.91, 0.478, 22.324], [0.412, 4.352, 23.779], [3.897, 6.668, 18.167], [5.664, 9.564, 21.833], [2.161, 6.844, 22.014], [5.664, 3.06, 23.419], [2.163, 1.592, 22.03], [4.17, 2.935, 19.512], [5.66, 6.838, 22.022], [0.39, 0.221, 20.228], [2.157, 9.568, 21.828], [9.162, 4.317, 21.829], [2.163, 3.063, 23.414], [5.663, 1.588, 22.037], [3.741, 1.288, 18.407], [2.078, 2.661, 18.166], [9.161, 1.592, 22.032], [7.412, 0.475, 22.325], [3.866, 5.419, 20.165], [5.714, 7.97, 18.003], [4.54, 1.997, 14.013], [2.159, 8.308, 23.407], [2.014, 7.944, 18.011], [5.729, 4.21, 19.766], [0.409, 5.727, 22.306], [7.414, 4.35, 23.786], [9.154, 9.567, 21.832], [9.165, 3.956, 19.646], [0.406, 6.762, 18.518], [0.41, 7.156, 23.834], [4.883, 9.149, 15.814], [0.08, 6.412, 16.416], [0.818, 1.316, 15.89], [5.44, 0.129, 18.144], [7.324, 3.04, 19.438], [2.036, 9.382, 12.687], [8.667, 3.56, 11.607], [7.358, 8.176, 19.917], [0.981, 9.501, 16.436], [1.021, 4.016, 16.496], [9.519, 2.336, 14.14], [7.751, 6.509, 16.286], [7.518, 1.442, 17.47], [4.383, 4.821, 14.481], [7.831, 8.047, 12.209], [0.43, 8.185, 20.018]]}, "structure_after_r2SCAN": {"cell_angstrom": [10.5, 10.5, 29.0], "elements": "O O Si O Si O O O O O Si Si O O O O O O O Si O O Si O O O O O Si O O O O Si O Si O Si O O Si O O O Si O O O Si O Si Si Si Si Si O O O O O O O O O Si Si Si Si O Si O Si O O O Hf O O O O O O O Hf Hf O O O O O Hf Hf O O O O O O Hf Hf O O Hf O Hf O O Hf Hf O Hf Hf O O Hf O Hf O O Hf O O O O O O Hf O Hf O O Hf O O O Hf O Hf Hf O O Hf Hf O Ba O O O O Ca O O Ca Ca Ba O Ba Ba Ca O", "tags": "1110110010000111110001001100101010111010100110110100000000110000011111112122121211122221112122111121111112211221122212222121222211221112112221121111111111111111", "positions_angstrom": [[0.979, 5.646, 11.741], [2.887, 3.676, 11.678], [2.412, 0.436, 9.34], [2.556, 7.418, 8.617], [1.975, 2.31, 11.658], [7.213, 1.631, 10.542], [2.048, 0.667, 7.79], [3.734, 3.728, 5.856], [1.562, 9.602, 9.781], [0.396, 8.59, 7.572], [4.088, 7.032, 8.266], [5.14, 9.681, 6.737], [4.251, 5.845, 7.179], [2.056, 1.775, 10.124], [6.871, 1.061, 14.08], [0.501, 2.983, 11.82], [0.297, 7.37, 9.915], [0.075, 8.049, 12.522], [7.866, 5.01, 7.467], [4.957, 4.532, 6.541], [5.914, 10.472, 7.939], [8.376, 10.346, 9.036], [1.022, 4.642, 8.43], [4.654, 8.32, 7.477], [9.045, 4.255, 14.956], [6.253, 9.233, 10.156], [7.579, 8.41, 7.768], [7.849, 2.363, 8.207], [7.111, 3.166, 11.107], [9.134, 9.117, 5.695], [2.007, 3.26, 14.552], [1.551, 3.405, 7.518], [6.887, 4.173, 9.865], [1.189, 8.236, 8.92], [5.317, 0.391, 12.021], [10.379, 6.863, 11.439], [4.122, 8.607, 11.426], [7.139, 3.821, 8.287], [3.456, 6.141, 11.666], [9.204, 5.132, 5.324], [2.344, 5.115, 11.106], [6.347, 9.361, 5.662], [3.873, 10.435, 6.064], [2.222, 4.998, 9.478], [4.934, 9.913, 10.831], [7.524, 7.031, 5.581], [5.88, 6.809, 12.287], [10.275, 4.256, 9.417], [2.306, 0.413, 6.206], [3.952, 0.085, 9.725], [7.704, 5.474, 5.919], [7.001, 9.549, 8.762], [0.225, 5.644, 5.712], [2.143, 3.384, 5.976], [7.676, 8.526, 6.142], [5.615, 3.677, 7.757], [6.231, 4.824, 5.512], [2.024, 1.841, 5.473], [4.918, 6.772, 9.632], [9.762, 1.812, 9.948], [0.423, 7.21, 5.256], [0.58, 5.734, 7.306], [1.295, 9.807, 5.54], [1.266, 4.502, 5.147], [0.193, 8.676, 5.98], [4.732, 7.05, 11.242], [9.945, 3.27, 10.656], [8.328, 1.384, 9.39], [8.94, 6.246, 11.475], [5.679, 1.564, 13.141], [2.069, 1.066, 12.616], [8.85, 5.538, 15.892], [8.869, 6.564, 21.58], [3.881, 1.245, 16.104], [7.119, 9.317, 23.353], [5.372, 8.028, 22.973], [1.85, -0.196, 17.756], [1.873, 4.044, 21.39], [3.624, 7.906, 19.316], [3.623, 1.634, 23.412], [8.86, 7.619, 17.841], [6.132, 3.023, 12.358], [9.35, 2.604, 17.444], [8.875, 2.786, 22.978], [0.12, 0.2, 21.879], [5.377, 4.036, 21.393], [0.125, 1.634, 23.407], [3.551, -0.08, 19.786], [1.831, 5.117, 17.746], [5.369, 5.131, 17.709], [8.87, 8.029, 22.972], [8.839, 9.144, 19.267], [3.616, 9.319, 23.348], [7.12, 6.877, 23.4], [3.679, 6.613, 15.842], [9.278, 10.235, 17.54], [8.683, 5.095, 17.535], [7.173, 5.244, 19.702], [7.121, 5.445, 21.873], [2.469, 1.315, 14.736], [7.173, -0.109, 19.667], [2.47, 9.669, 14.535], [5.417, 9.095, 19.28], [0.041, 5.162, 19.63], [1.886, 8.98, 19.336], [3.618, 6.879, 23.399], [3.621, 4.074, 23.345], [1.928, 3.789, 19.282], [0.161, 1.192, 18.058], [0.116, 9.32, 23.344], [3.619, 5.448, 21.873], [7.07, 6.547, 18.057], [0.124, 2.648, 19.597], [7.125, 1.632, 23.414], [3.621, 0.2, 21.885], [0.122, 4.075, 23.341], [3.619, 6.443, 17.804], [5.375, 9.287, 21.395], [1.872, 6.567, 21.575], [5.375, 2.783, 22.98], [1.874, 1.315, 21.591], [3.885, 2.683, 19.135], [5.37, 6.561, 21.583], [0.115, -0.029, 19.751], [1.868, 9.29, 21.39], [8.873, 4.04, 21.39], [1.874, 2.786, 22.976], [5.374, 1.312, 21.598], [3.485, 1.042, 18.035], [1.829, 2.417, 17.727], [8.872, 1.315, 21.594], [7.122, 0.198, 21.886], [3.594, 5.168, 19.707], [5.459, 7.704, 17.63], [4.311, 2.009, 13.759], [1.87, 8.031, 22.969], [1.718, 7.703, 17.62], [5.452, 3.949, 19.325], [0.12, 5.45, 21.868], [7.125, 4.073, 23.348], [8.865, 9.29, 21.393], [8.881, 3.703, 19.172], [0.122, 6.551, 18.12], [0.121, 6.879, 23.395], [4.75, 8.934, 15.488], [-0.186, 6.272, 16.002], [0.603, 1.013, 15.62], [5.15, -0.17, 17.746], [7.047, 2.792, 18.973], [1.939, 9.247, 12.474], [8.628, 3.517, 11.586], [7.091, 7.893, 19.546], [0.798, 9.16, 16.007], [0.715, 3.872, 16.138], [9.367, 2.04, 13.964], [7.563, 6.471, 15.614], [7.174, 1.216, 16.986], [4.1, 4.713, 14.224], [7.915, 6.93, 13.225], [0.132, 7.934, 19.605]]}, "run_times": ["melt and quench of 2 cells with the learned potential PET-MAD, 64 runs (160 atoms): 1,966 to 6,242 s each on 4 vCPUs (AMD EPYC, Intel Xeon).", "r²SCAN relaxation, 128 runs (160 atoms): 118 to 1,112 s each on 16 vCPUs (AMD EPYC, Intel Xeon).", "HSE06 single point, 4 runs (160 atoms): 519 to 1,405 s each on 16 vCPUs (AMD EPYC, Intel Xeon)."]}